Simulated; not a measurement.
{"formula": "BaNi2SnSb", "space_group": "P4/nmm", "property": "plasma frequency and Fermi velocity", "method": {"name": "r²SCAN", "program": "The DFT code and BoltzTraP2 26.3.1", "known_error": "In our tests on 28 metals, its plasma frequencies missed the measured ones by 13% in the median and were mostly too high, most of all in the magnets Fe and FeSn, at 1.7 and 2.6 times the measured."}, "notes": ["BoltzTraP2 interpolated the bands from 234 irreducible k-points. The sums over the Fermi surface are at 300 K, without spin–orbit coupling. The plasma frequency is Drude's, unscreened. All electrons are taken to have one mean free path λ, which isn't calculated. Correlations that make electrons heavier are left out."], "values": {"plasma_frequency_eV": 4.01, "rms_fermi_velocity_1e5_m_per_s": 4.66, "resistivity_times_mean_free_path_1e-16_ohm_m2": 15.1, "lowest_plasma_frequency_eV": 2.96, "highest_plasma_frequency_eV": 4.45, "resistivity_times_mean_free_path_along_best_axis_1e-16_ohm_m2": 12.4, "resistivity_times_mean_free_path_along_worst_axis_1e-16_ohm_m2": 26.6}, "structure": {"origin_choice": 2, "cell": {"a": 4.547, "c": 10.575}, "sites": [["Ba", "2c", 0.25, 0.25, 0.2423], ["Ni", "2a", 0.75, 0.25, 0], ["Ni", "2c", 0.25, 0.25, 0.6269], ["Sn", "2b", 0.75, 0.25, 0.5], ["Sb", "2c", 0.25, 0.25, 0.8806]], "relaxed_in": "r²SCAN", "starting_structure": "a calculated one from the Open Quantum Materials Database"}, "ground_state": {"method": "r²SCAN", "program": "dft", "energy_above_hull_meV_per_atom": 108, "magnetic_order": "none"}, "notes_on_the_results": {"notes": ["The plasma frequency is 4.45 eV in the ab plane and 2.96 along c, with a root mean square of 4.01. On their own k-mesh, these sums have 0.62 states per eV and atom at the Fermi level.", "The resistivity times λ is 12.4 × 10⁻¹⁶ Ω m² in the ab plane and 26.6 along c, with a harmonic mean of 15.1."]}, "run_times": {"this_property": ["r²SCAN single point with band energies (10 atoms, 196 k-points, bands at 42 k-points): 19 s on 4 vCPUs (AMD EPYC).", "r²SCAN single point with band energies, 4 runs (10 atoms, 196 k-points): from 11 s (bands at 105 k-points) to 19 s (bands at 320 k-points) on 16 vCPUs, summing to 62 s.", "BoltzTraP2, band interpolation and Boltzmann transport, 3 runs (10 atoms): from 4 s (7 bands, 234 irreducible k-points) to 6 s (8 bands, 105 irreducible k-points) on 4 vCPUs (AMD EPYC), summing to 15 s.", "Together these used 19 vCPU-minutes."]}}